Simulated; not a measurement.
{"step": "Ta(CH3OH)(CH3O)3N* → Ta(CH3O)3N* + CH3OH*", "face": "ε-TaN(10-11)", "about": "Part of a network of reactions for the thermal atomic layer deposition of TaN on itself. The slab was cut from the crystal at rev-vdW-DF2's lattice (a = 5.210, c = 2.913 Å), and is 9.2 Å thick, with its lowest 58% of atoms held and N outermost. In rev-vdW-DF2 it had the lowest surface energy of 12 endings with the film's own formula, of 4 low-index faces that aren't polar, each in its smallest cell. In rev-vdW-DF2's tests of this slab with Cl, CO and an adatom, a finer k-mesh than the energies' moved an energy of adsorption by up to 0.02 eV (0.7%), a wider cell (where the site was the same) by 0.006 eV (0.3%), and more held layers by 0.03 eV (1.1%), where the percentages are of those energies' mean size. Vibrations are taken on a rigid slab, so by the reduced mass the stretch of a bond to one of its N, other than H's, can be a quarter or more too low. The film is taken to be this form of the crystal, though it may grow in another, or be amorphous.", "method": "Plane-wave PAW DFT in our DFT code. rev-vdW-DF2 made the structures and vibrations, from starts that learned potentials proposed, and r²SCAN+rVV10, optB88-vdW and RPBE are single points on those structures. optB88-vdW is close kin to rev-vdW-DF2, so their agreement shows little, and RPBE has no dispersion, so it binds large fragments too weakly. A star marks what is adsorbed. Each fragment is alone in its cell on a clean face, where a film that grows is crowded and rough. Energies are electronic, with no zero-point energy unless they say so. The slab is Ta84N84, with its lowest 98 atoms held, in a cell of 1.96 nm² by 27.5 Å, with a dipole correction. Its k-mesh is 2×2 shifted for structures and 2×2 shifted for energies, which are extrapolated from a Gaussian smearing of 0.2 eV. Each energy had a search for lower electronic states. rev-vdW-DF2's also tested for a magnet, and the other methods have spin only where it found one. Wavenumbers are with the slab held still, so by the reduced mass the stretch of a bond to one of its atoms is too low, by up to about half where that atom is much the lighter. Reactants and products are each at their lowest found, and apart, from runs that aren't among those timed here. Atoms count as bonded within 1.22 times the sum of their covalent radii plus 0.1 Å, and hollows of different stacking aren't told apart.", "search": "The learned potential PET-MAD began 18 scans and 40 guesses with the bonds half made, and refined the lowest, which it also tried at 24 other places. Another learned potential climbed from 32 copies of the lowest tops. DFT tried 4 of the lowest paths, and a lower one may exist. Moves between sites and conformers are taken to be faster than the step. One calculator jumped between all these structures, which is the likely cause of any warning on its trajectory's energy.", "known_errors": ["Against 15 barriers of small molecules on Ru, Rh, Ir and NiAl, derived from measurements (three are those of functionals that match molecular beams, one of them RPBE), the mean absolute error was 0.41 eV (46% of the mean size) in rev-vdW-DF2, 0.50 (55%) in r²SCAN+rVV10, 0.35 (39%) in optB88-vdW and 0.16 (18%) in RPBE. On average rev-vdW-DF2 put the 7 from the gas 0.56 eV (77%) too low, the 5 splittings on the surface 0.29 eV (31%) too low and the 3 recombinations 0.28 eV (22%) too high. In rev-vdW-DF2, 29 differences between them of over 0.2 eV (0.87 on average) were 58% off, and 86% had the right sign. So rev-vdW-DF2 missed our pass mark (0.2 eV and 25%, with differences under 50% off and 85% right in sign). RPBE met it. Trends between faces are barely tested. No measured case had a halogen, a precursor or a large ligand, or was on Mo or a silicide.", "In all 26 whole reactions that were checked against tabulated enthalpies (of metal halides, carbonyls and RuO₄), all four methods put the way from the gaseous precursor to the film too far uphill, by a mean 1.6 to 1.9 eV a molecule (47% to 57% of the mean size). Their spread doesn't show this error, and how it's shared among the steps is unknown.", "A random 162 steps were searched again on PET-MAD alone, about three times as hard and from another seed. In rev-vdW-DF2 its top was over 0.1 eV lower (about 14% of a typical barrier) in 24, and that much higher in 11. Only 10 of the lower ones were converged saddles that lead to the products, and those were at most 0.5 eV lower.", "As a test of the program alone, VASP made r²SCAN+rVV10 single points on the same structures for 1099 steps of smaller fragments without spin. Its barriers differed from our DFT code's by a mean 0.004 eV (0.6% of their mean size), and by at most 0.03."], "outcome": "The top is a saddle that was converged on DFT's forces, with a negative curvature along its mode. DFT relaxations from its two sides gave the structures before and after it. Those could stop at 0.05 eV/Å, so either may be a shelf and no true minimum.", "top_above_the_reactants_eV": {"rev-vdW-DF2": 0.32, "r²SCAN+rVV10": 0.36, "optB88-vdW": 0.3, "RPBE": -0.05, "range": "0.41 eV, 159% of their mean size (0.06 eV without RPBE)"}, "reaction_energy_eV": {"rev-vdW-DF2": -0.72, "r²SCAN+rVV10": -0.72, "optB88-vdW": -0.72, "RPBE": -0.84, "range": "0.12 eV, 16% of their mean size (0.00 eV without RPBE)", "signs": "agree"}, "rates": {"about": "By transition-state theory, at kT/h over the highest in free energy of the top and the two sides, with no tunnelling, diffusion or count of equivalent paths. Where two fragments meet, a constant is per site, and is to be multiplied by both coverages. The adsorbate's atoms vibrate harmonically on a rigid slab, with imaginary modes and those under 50 cm⁻¹ raised to that, which understates the entropy of what is loosely bound.", "°C": [200, 300, 400], "forward": {"rev-vdW-DF2_zero_point_change_to_the_top_eV": -0.08, "rev-vdW-DF2_prefactor_over_the_top_at_300_°C_per_s": "1.5e+14", "log10_rate_constant_per_s": {"rev-vdW-DF2": [11.6, 12.1, 12.5], "r²SCAN+rVV10": [11.2, 11.8, 12.2], "optB88-vdW": [11.8, 12.3, 12.6], "RPBE": [13.0, 13.1, 13.1], "range": [1.8, 1.3, 0.9], "range_without_RPBE": [0.6, 0.5, 0.4]}}, "backward": {"rev-vdW-DF2_zero_point_change_to_the_top_eV": -0.05, "rev-vdW-DF2_prefactor_over_the_top_at_300_°C_per_s": "3.1e+12", "log10_rate_constant_per_s": {"rev-vdW-DF2": [1.9, 3.8, 5.1], "r²SCAN+rVV10": [1.5, 3.4, 4.8], "optB88-vdW": [2.2, 4.0, 5.2], "RPBE": [2.1, 3.7, 4.9], "range": [0.7, 0.6, 0.4], "range_without_RPBE": [0.7, 0.6, 0.4]}}}, "in_rev-vdW-DF2": {"apart": {"Ta(CH3OH)(CH3O)3N*": "Ta to 1 N and 3 Ta; O to 1 Ta (×2); N to 2 Ta", "Ta(CH3O)3N*": "Ta to 2 N and 4 Ta; O to 1 Ta (×2); N to 2 Ta", "CH3OH*": "O to 1 Ta"}, "along_the_path": {"before": {"eV_against_the_top_on_the_structures_mesh": -0.19, "parting_Ta1–O6_Å": 2.48, "bonded": "Ta to 1 N and 2 Ta; O to 1 Ta; C to 1 Ta; H to 1 Ta; N to 2 Ta"}, "top": {"eV_against_the_top_on_the_structures_mesh": 0.0, "parting_Ta1–O6_Å": 3.08, "bonded": "Ta to 1 N and 2 Ta; O to 1 Ta; C to 1 Ta; H to 1 Ta; N to 2 Ta"}, "after": {"eV_against_the_top_on_the_structures_mesh": -0.23, "parting_Ta1–O6_Å": 3.52, "bonded": "Ta to 1 N and 2 Ta; O to 1 Ta (×2); H to 1 Ta; N to 2 Ta"}}, "at_the_top": {"bonds_to_the_slab_Å": {"Ta1–N(s)": [2.06], "Ta1–Ta(s)": [3.03, 3.27], "O17–Ta(s)": [2.09], "C18–Ta(s)": [2.76], "H19–Ta(s)": [2.24], "N23–Ta(s)": [2.08, 2.21]}, "own_bonds_Å": {"C2–O6": 1.43, "Ta1–O12": 1.91, "C8–O12": 1.4, "Ta1–O17": 2.15, "C13–O17": 1.44, "C18–H19": 1.15, "Ta1–O22": 1.91, "C18–O22": 1.38, "Ta1–N23": 1.91}, "bader_charge_e": -0.72, "bader_charges_e": {"Ta1": 2.65, "C2": 0.5, "O6": -1.09, "C8": 0.55, "O12": -1.14, "C13": 0.46, "O17": -1.19, "C18": 0.52, "O22": -1.15, "N23": -1.48}, "work_function_eV": {"clean": 4.27, "with_it": 3.62}, "d_band_centre_of_the_bonded_atoms_when_clean_eV": 0.86, "largest_move_of_a_slab_atom_Å": 0.11, "wavenumbers_cm-1": "78i 30 40 49 62 73 85 92 97 103 108 118 129 143 149 162 180 211 216 235 246 261 316 342 350 427 452 481 489 504 793 999 1009 1066 1069 1126 1126 1134 1139 1145 1151 1155 1162 1343 1364 1410 1411 1424 1428 1429 1436 1436 1437 1446 1447 1491 2432 2772 2828 2905 2930 2950 2959 2968 2973 3007 3024 3025 3393", "structure_Å": "Ta1 0.00 0.00 1.72; C2 4.09 -1.14 2.84; H3 4.08 -0.44 3.68; H4 4.77 -0.73 2.06; H5 4.48 -2.11 3.17; O6 2.75 -1.24 2.36; H7 2.71 -1.95 1.67; C8 -0.64 -0.81 4.78; H9 -0.66 0.04 5.49; H10 0.27 -1.40 4.96; H11 -1.52 -1.45 4.98; O12 -0.68 -0.33 3.47; C13 -0.72 -3.08 2.29; H14 -0.21 -3.21 3.25; H15 -0.77 -4.04 1.76; H16 -1.74 -2.70 2.46; O17 0.03 -2.14 1.50; C18 1.96 2.52 2.04; H19 2.80 2.13 1.36; H20 2.48 2.75 2.98; H21 1.53 3.48 1.66; O22 0.98 1.57 2.20; N23 -1.45 0.59 0.63; Ta(s) -0.32 0.44 -1.26; Ta(s) 0.59 -2.33 -0.50; N(s) 1.15 -0.37 0.05; Ta(s) 2.61 3.32 -0.53; Ta(s) -3.01 1.41 -0.47"}}, "notes": ["Whatever has over nine atoms other than H is in a wider cell than the rest. Each energy is taken against its own cell's clean slab.", "In RPBE the top lies below the reactants or the products, so the barrier is only the rise to the higher of those."], "run_times": ["a search for a fragment's poses with the learned potential PET-MAD (191 atoms): 2,512 s on 16 vCPUs (AMD EPYC).", "a search for a step's saddles with the learned potential PET-MAD (191 atoms): 4,593 s on 16 vCPUs (AMD EPYC).", "rev-vdW-DF2 search for a saddle and its ends in our DFT code, with the learned potential PET-MAD choosing the steps, 2 runs (191 atoms): 4,632 to 14,619 s each on 16 vCPUs (AMD EPYC, Intel Xeon).", "rev-vdW-DF2 relaxation of a slab in our DFT code (168 atoms): 202 s on 16 vCPUs (Intel Xeon).", "a run of our DFT code that needed more memory, 2 runs (168 to 191 atoms): 312 to 1,412 s each on 16 vCPUs (AMD EPYC, Intel Xeon).", "rev-vdW-DF2 single point on a slab in our DFT code, with a search for lower electronic states, 2 runs (168 to 191 atoms): 505 to 890 s each on 32 vCPUs (AMD EPYC).", "r²SCAN+rVV10 single point on a slab in our DFT code, with a search for lower electronic states, 2 runs (168 to 191 atoms): 1,000 to 1,083 s each on 16 vCPUs (Intel Xeon).", "optB88-vdW single point on a slab in our DFT code, with a search for lower electronic states, 2 runs (168 to 191 atoms): 223 to 496 s each on 16 vCPUs (Intel Xeon).", "RPBE single point on a slab in our DFT code, with a search for lower electronic states, 2 runs (168 to 191 atoms): 431 to 728 s each on 16 vCPUs (Intel Xeon).", "rev-vdW-DF2 single point on a slab in our DFT code, with a search for lower electronic states (168 atoms): 192 s on 16 vCPUs (AMD EPYC).", "searches for saddles and their ends with a learned potential, and not DFT (191 atoms): 31 s on one shared H100.", "rev-vdW-DF2 force constants of an adsorbate by finite differences in our DFT code, 4 runs (191 atoms): 3,237 to 14,655 s each on 16 vCPUs (AMD EPYC, Intel Xeon)."]}